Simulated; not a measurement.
{"formula": "Hf4Co2In4Sn", "space_group": "P2/m", "property": "orbital make-up of the electronic states", "method": {"name": "r²SCAN, with Löwdin's projections of the states", "program": "our DFT code", "known_error": "In our tests on 61 crystals, our DFT code and VASP agreed within 0.05 eV on a centre and 1 point on a share nine times in ten, but another choice of orbitals often changes a share by 10 to 60% of itself, and typically moves a centre by 0.1 eV, or by 0.3 for an early metal's d and 0.7 for a metal's p."}, "notes": ["Our DFT code projects the states on free atoms' orbitals, made orthogonal by Löwdin's method, and our own script averages over energy, so counts and shares are approximate.", "A shell's centre is the mean energy of the middle 80% of its filled states, over all its element's atoms, and its marks are the means around their 10% and 90% points. Its count includes its share of the bonds, so a formally empty shell has one too.", "Energies are from the Fermi level, and states are counted down to −12 eV, or −17 for Hf 5d, In 5s, In 5p, Sn 5s and Sn 5p. A shell may have gaps between its marks, so its centre is a mean and needn't be a level. Weight in a distant band can pull a mark far out, and the centre too.", "Densities of states are of both spins, and are converged to about 5%, except beside narrow peaks and in dips. Those at the Fermi level are averaged over about 0.1 eV, so beside a steep edge they take in its tail.", "The rest of the states lies in shells that aren't named, such as most elements' outer s, or in no orbital, as between the atoms. Most metals' empty p shells aren't projected on, so their neighbours' counts and shares take in part of that weight.", "These states are calculated without spin–orbit coupling, which would split Hf 5d, In 5p and Sn 5p.", "The remaining notes are on the crystal's structure and ground state.", "r²SCAN puts the magnetic metals Cr, Fe and Co too low in energy beside many of their compounds, so one that has been made can seem unstable, most of all where that element is among its competing phases.", "r²SCAN can give a metal moments that are too large, or that the real one lacks, and can choose the wrong order."], "values": {"filled_shells": {"Hf 5d": {"electrons_per_atom": 3.2, "centre_eV": -2.47, "lower_mark_eV": -5.5, "upper_mark_eV": -0.6}, "Co 3d": {"electrons_per_atom": 7.8, "centre_eV": -2.33, "lower_mark_eV": -3.7, "upper_mark_eV": -1.1}, "In 5s": {"electrons_per_atom": 1.1, "centre_eV": -6.27, "lower_mark_eV": -9.0, "upper_mark_eV": -2.6}, "In 5p": {"electrons_per_atom": 2.2, "centre_eV": -3.32, "lower_mark_eV": -7.6, "upper_mark_eV": -0.8}, "Sn 5s": {"electrons_per_atom": 1.3, "centre_eV": -7.86, "lower_mark_eV": -10.3, "upper_mark_eV": -3.0}, "Sn 5p": {"electrons_per_atom": 2.7, "centre_eV": -3.51, "lower_mark_eV": -7.6, "upper_mark_eV": -1.0}}, "states_at_the_fermi_level_per_eV_per_atom": 0.37, "mean_states_per_eV_per_atom_in_ranges_from_the_fermi_level": {"−1.5 to 0 eV": 0.61, "−0.3 to 0 eV": 0.33, "0 to 0.3 eV": 0.38, "0 to 1.5 eV": 0.54}, "shares_at_the_fermi_level_percent": {"Hf 5d": 52, "Co 3d": 18, "In 5p": 16, "Sn 5p": 4, "In 5s": 3, "Sn 5s": 1, "the rest": 5}, "states_at_the_fermi_level_per_eV_per_atom_of_its_element": {"Hf 5d": 0.54, "Co 3d": 0.37, "In 5s": 0.033, "In 5p": 0.16, "Sn 5s": 0.041, "Sn 5p": 0.17}}, "structure": {"cell": {"a": 7.439, "b": 3.221, "c": 9.156, "beta": 95.12}, "sites": [["Hf", "2m", 0.3099, 0, 0.1527], ["Hf", "2m", 0.3008, 0, 0.5607], ["Co", "2n", 0.423, 0.5, 0.3658], ["In", "2n", 0.0379, 0.5, 0.3351], ["In", "2n", 0.3465, 0.5, 0.856], ["Sn", "1b", 0, 0.5, 0]], "relaxed_in": "r²SCAN", "starting_structure": "a calculated one, made by putting other elements into a structure from the Materials Project or the Crystallography Open Database and relaxing it with the learned potential PET-OMat"}, "ground_state": {"method": "r²SCAN", "program": "our DFT code", "energy_above_hull_meV_per_atom": 15, "magnetic_order": "antiferromagnetic"}, "notes_on_the_results": {"notes": ["Within 1.5 eV of the Fermi level the density of states, per eV and atom and averaged over about 0.1 eV, is highest (1.00) at the upper end of that range. Within 1.5 eV of the Fermi level it is lowest (0.32) at −0.20 eV."]}, "run_times": {"this_property": ["Our DFT code, r²SCAN single point with density of states (11 atoms, 220 k-points, 1,440-point k-mesh for the density of states, spin-polarised): 4.5 min on 16 vCPUs (AMD EPYC)."]}}